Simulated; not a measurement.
{"formula": "Y4IrAg3", "space_group": "P4/mmm", "property": "plasma frequency and Fermi velocity", "method": {"name": "r²SCAN", "program": "The DFT code and BoltzTraP2 26.3.1", "known_error": "In our tests on 28 metals, its plasma frequencies missed the measured ones by 13% in the median and were mostly too high, most of all in the magnets Fe and FeSn, at 1.7 and 2.6 times the measured."}, "notes": ["BoltzTraP2 interpolated the bands from 300 irreducible k-points. The sums over the Fermi surface are at 300 K, without spin–orbit coupling. The plasma frequency is Drude's, unscreened. All electrons are taken to have one mean free path λ, which isn't calculated. Correlations that make electrons heavier are left out."], "values": {"plasma_frequency_eV": 4.95, "rms_fermi_velocity_1e5_m_per_s": 5.57, "resistivity_times_mean_free_path_1e-16_ohm_m2": 12.1, "lowest_plasma_frequency_eV": 4.82, "highest_plasma_frequency_eV": 5.01, "resistivity_times_mean_free_path_along_best_axis_1e-16_ohm_m2": 11.3, "resistivity_times_mean_free_path_along_worst_axis_1e-16_ohm_m2": 14.1}, "structure": {"cell": {"a": 3.539, "c": 14.541}, "sites": [["Y", "2g", 0, 0, 0.1122], ["Y", "2g", 0, 0, 0.3716], ["Ir", "1c", 0.5, 0.5, 0], ["Ag", "1d", 0.5, 0.5, 0.5], ["Ag", "2h", 0.5, 0.5, 0.2449]], "relaxed_in": "r²SCAN", "starting_structure": "a calculated one from the Alexandria database"}, "ground_state": {"method": "r²SCAN", "program": "dft", "energy_above_hull_meV_per_atom": 27, "magnetic_order": "none"}, "notes_on_the_results": {"notes": ["The plasma frequency is 5.01 eV in the ab plane and 4.82 along c, with a root mean square of 4.95. On their own k-mesh, these sums have 0.69 states per eV and atom at the Fermi level.", "The resistivity times λ is 11.3 × 10⁻¹⁶ Ω m² in the ab plane and 14.1 along c, with a harmonic mean of 12.1.", "The remaining notes are on the crystal's structure and ground state.", "The crystal lies 27 meV per atom above another structure of this formula, one built by analogy with a form of Y₄Ag₃In, in space group R-3m."]}, "run_times": {"this_property": ["r²SCAN single point with band energies, 2 runs (8 atoms, 256 k-points): 12 s (bands at 56 k-points) and 15 s (bands at 128 k-points) on 4 vCPUs.", "r²SCAN single point with band energies, 3 runs (8 atoms, 256 k-points): from 10 s (bands at 300 k-points) to 30 s (bands at 320 k-points) on 16 vCPUs, summing to 51 s.", "BoltzTraP2, band interpolation and Boltzmann transport, 3 runs (8 atoms, 8 bands): from 10 s (128 irreducible k-points) to 14 s (300 irreducible k-points) on 4 vCPUs (AMD EPYC), summing to 36 s.", "Together these used 18 vCPU-minutes."]}}